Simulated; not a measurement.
{"formula": "TiMoFe4", "space_group": "F-43m", "property": "relaxed structure and formation energy", "method": {"name": "r²SCAN", "program": "dft", "known_error": "On magnetic metals in our tests, it missed measured formation enthalpies by 0.08 eV per atom and volumes by 2% on average. Its competing phases and elements may have used any of our builds. Put on one zero, their energies agreed within 0.13 meV per atom in nine of ten, but about one magnetic run in fifty ended in another state."}, "notes": ["A learned potential took the relaxation's first steps, and DFT finished it. No distortion of lower symmetry was looked for, except any that an order of spins or orbitals brings, so the crystal may be unstable against one.", "The hull is built from a list of measured and predicted phases of these elements, in the same method. Most of those were relaxed by a learned potential and then loosely by DFT, which in a few left the potential's cell as it was.", "In our tests the cohesive energies of 22 transition metals missed by 0.4 eV per atom on average, and a compound carries its elements' errors in proportion.", "The states at the Fermi level are averaged over about 0.1 eV.", "The formation energy is relative to ω-Ti (lower in r²SCAN than its usual form), bcc Mo and ferromagnetic bcc Fe.", "Our list of phases has no other structure of this formula, so none was compared.", "r²SCAN puts the magnetic metals Cr, Fe and Co too low in energy beside many of their compounds, so one that has been made can seem unstable, most of all where that element is among its competing phases. In our tests, the formation energies of CoSb, Co₂P, Zr₂Co, HfCo₂, FeGe, FeSi and Cr₃Si lay about 0.1 to 0.2 eV per atom above measured ones, but those of Pt's alloys with Cr or Fe (CrPt₃, FePt, FePt₃ and Fe₃Pt) lay about as far below.", "r²SCAN can give a metal moments that are too large, or that the real one lacks, and can choose the wrong order."], "values": {"formation_energy_eV_per_atom": 0.012, "energy_above_hull_meV_per_atom": 123, "cohesive_energy_eV_per_atom": 4.82, "band_gap_eV": 0.0, "states_at_fermi_level_per_eV_per_atom": 1.0, "unenhanced_sommerfeld_coefficient_mJ_per_K2_per_mol_of_atoms": 2.36, "density_g_per_cm3": 7.75, "volume_Å3_per_atom": 13.11, "magnetic_order": "ferromagnetic", "kind_of_order_is_decided_in_this_method": true, "net_moment_μB_per_formula_unit": 9.44, "dimensions_of_bonding": 3, "is_polar": false, "nearest_neighbours_Å": {"Fe–Fe": 2.4, "Mo–Fe": 2.82, "Ti–Fe": 2.82}, "neighbours": {"Ti": "12 Fe at 2.82 Å and 4 Mo at 2.95 Å", "Mo": "12 Fe at 2.82 Å and 4 Ti at 2.95 Å", "Fe": "6 Fe (3 at 2.40 and 3 at 2.41 Å), 3 Mo at 2.82 Å and 3 Ti at 2.82 Å [icosahedron]"}, "lowest_mixture_of_other_formulas": [{"formula": "TiFe2", "space_group": "Fd-3m", "share_of_atoms": 0.438, "formation_energy_eV_per_atom": -0.218, "structure_is_by_analogy": true}, {"formula": "Fe", "share_of_atoms": 0.375}, {"formula": "TiMo8", "space_group": "I4/mmm", "share_of_atoms": 0.188, "formation_energy_eV_per_atom": -0.084, "structure_is_from": "OQMD"}], "energy_above_that_mixture_meV_per_atom": 123}, "structure": {"cell": {"a": 6.801}, "sites": [["Ti", "4a", 0, 0, 0], ["Mo", "4c", 0.25, 0.25, 0.25], ["Fe", "16e", 0.6247, 0.6247, 0.6247]], "relaxed_in": "r²SCAN", "before_relaxation": {"source": "a calculated one from the Alexandria database", "space_group": "F-43m", "cell": {"a": 6.686}, "sites": [["Ti", "4a", 0, 0, 0], ["Mo", "4c", 0.25, 0.25, 0.25], ["Fe", "16e", 0.6256, 0.6256, 0.6256]]}}, "notes_on_the_results": {"notes": ["The TiFe₂ in the mixture lies 7 meV per atom below a measured form, which is in space group P6_3/mmc (COD 1539904)."]}, "run_times": {"relaxation_and_ground_state": ["The learned potential PET-OMat, first guess at the structure, which DFT may not use (6 atoms): 14 s on 4 vCPUs (AMD EPYC).", "r²SCAN single point, 2 runs (6 atoms, spin-polarised): 11 s (5×5×5 k-mesh) and 24 s (8×8×8 k-mesh, light settings) on 4 vCPUs (AMD EPYC).", "r²SCAN relaxation (6 atoms, 8×8×8 k-mesh, spin-polarised, 5 steps): 23 s on 4 vCPUs (AMD EPYC).", "r²SCAN relaxation, 2 runs (12 atoms, 256 k-points, spin-polarised): 15 s (6 steps) and 21 s (5 steps) on 16 vCPUs (AMD EPYC).", "r²SCAN single point, 9 runs: from 6 s (6 atoms, 8×8×8 k-mesh, light settings) to 39 s (12 atoms, 256 k-points, spin-polarised, light settings) on 4 vCPUs (AMD EPYC), summing to 3.4 min.", "r²SCAN single point (12 atoms, 500 k-points, spin-polarised): 13 s on 16 vCPUs (AMD EPYC).", "r²SCAN single point with band energies (6 atoms, 10×10×10 k-mesh, bands at 108 k-points, spin-polarised): 24 s on 4 vCPUs (AMD EPYC).", "Together these used 33 vCPU-minutes."]}}